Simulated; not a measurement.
{"formula": "Cd3(TeO3)2Br2", "space_group": "C2/m", "property": "electric field gradients and quadrupole couplings", "method": {"name": "r²SCAN+rVV10", "program": "dft", "known_error": "In our tests on 74 crystals, 83 quadrupole couplings of various elements lay typically 10% from the measured ones, and within 25% four times in five, though small ones can be far off."}, "notes": ["The gradients are for atoms at rest. Vzz is the tensor's principal value of largest size. A coupling is the size of eQVzz/h, for the isotope's tabulated quadrupole moment Q (Stone, IAEA, INDC(NDS)-0833, 2021). A site's number counts its element's sites in the structure's order.", "Spin–orbit coupling is left out, which can move the gradients at and beside Te. In our tests it moved some heavy elements' by next to nothing, and Bi's in Bi₂Se₃ by over half.", "The remaining notes are on the crystal's structure and ground state.", "The gap in r²SCAN+rVV10 is typically 20 to 30% too narrow, by our tests."], "caution": "Some of these results are doubtful; see the notes after them.", "values": {"sites": {"Cd1": {"Vzz_1e21_V_per_m2": 17.8, "asymmetry": 0.96}, "Cd2": {"Vzz_1e21_V_per_m2": 8.56, "asymmetry": 0.79}, "Te": {"Vzz_1e21_V_per_m2": -42.4, "asymmetry": 0.23}, "Br": {"Vzz_1e21_V_per_m2": -10.4, "asymmetry": 0.57, "Vzz_axis": "along b", "isotope": "79Br", "quadrupole_coupling_size_MHz": 77.4, "highest_NQR_line_MHz": 40.8}, "O1": {"Vzz_1e21_V_per_m2": 10.4, "asymmetry": 0.38, "isotope": "17O", "quadrupole_coupling_size_MHz": 6.41, "highest_NQR_line_MHz": 1.87}, "O2": {"Vzz_1e21_V_per_m2": 10.8, "asymmetry": 0.67, "isotope": "17O", "quadrupole_coupling_size_MHz": 6.66, "highest_NQR_line_MHz": 1.86}}}, "structure": {"cell": {"a": 10.221, "b": 6.911, "c": 7.934, "beta": 117.24}, "sites": [["Cd", "2a", 0, 0, 0], ["Cd", "4i", 0.4659, 0, 0.2067], ["Te", "4i", 0.1499, 0, 0.7241], ["Br", "4i", 0.2909, 0, 0.3897], ["O", "4i", 0.3515, 0, 0.8793], ["O", "8j", 0.085, 0.1871, 0.8412]], "relaxed_in": "r²SCAN+rVV10", "starting_structure": "a calculated one from the Open Quantum Materials Database"}, "ground_state": {"method": "r²SCAN+rVV10", "program": "dft", "energy_above_hull_meV_per_atom": 44, "magnetic_order": "none"}, "notes_on_the_results": {"notes": ["By Löwdin's projections, Br's p orbital along the axis of Vzz holds 1.93 electrons, and the two across it 1.87 each on average. These counts move charge from anions to cations, so they compare only between sites with like neighbours, and to about 0.03 electron. In our tests an imbalance of under 0.2 electron followed the gradient poorly.", "Where the asymmetry is near 1, Vzz's sign and axis say little.", "The remaining notes are on the crystal's structure and ground state.", "The crystal's strongest bonds, judged by their lengths, formed layers before its relaxation, and now form a three-dimensional network."]}, "run_times": {"this_property": ["r²SCAN+rVV10 single point with electric field gradients (13 atoms, 160 k-points): 14 s on 16 vCPUs (Intel Xeon).", "r²SCAN+rVV10 single point (13 atoms, 160 k-points): 19 s on 16 vCPUs (Intel Xeon).", "Together these used 8.8 vCPU-minutes."]}}